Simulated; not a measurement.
{"series": "Guests in place of Si at 0.0 and 4.1 Å in NbSi₂(10-12)", "what_changes": "the guest", "about": "These values are gathered from the members' own records, and the series may have further members that aren't given here. A pair of members is compared in the methods that have both. The methods disagree on it if two put it in opposite orders, each by more than any stated margin, and it's otherwise too close to tell if one is within that margin. Signs are counted likewise. A percentage is null where the mean size is within the margin. Agreement between methods doesn't show that they're right.", "quantities": [{"quantity": "the formation energy at the inner site, in eV", "methods_and_checks": ["Plane-wave PAW DFT in VASP 6.6.1, with its usual datasets at 450 eV. rev-vdW-DF2 made the structures, from the proposals of the learned potential PET-MAD. RPBE, BEEF-vdW and r²SCAN+rVV10 are single points on those, with all lengths scaled to each one's own lattice. The face is an ideal one, in a small cell with no other defect, and energies are electronic unless they say otherwise. The outer site is that element's outermost, and the inner one the deepest that was calculated on the same sublattice, each with its depth under the face's outermost atoms. B, C, N, O, P, S, the halogens, Ga, As, In and Sb are counted from their hydrides less H2, H from H2, Mn from its free atom, and the rest from their solids. Our check against measurements, mostly quoted ones, had only lone atoms in pure metals, with no halogen and only two on a lattice site. It added the interstitials' zero-point energies. For the deepest H's energy against the enthalpy of solution in the bulk, in 14 cases (H), rev-vdW-DF2 was off by a mean 0.11 eV (24% of their mean size), and by 21% in the changes between them, which met our mark. The first figure is 42% in RPBE, 52% in BEEF-vdW and 23% in r²SCAN+rVV10. For the face's state against the deepest, beside the enthalpy of segregation, in 15 cases (C, S, Si and H), rev-vdW-DF2 was off by a mean 0.29 eV (23% of their mean size), and by 56% in the changes between them, which missed our mark. The first figure is 25% in RPBE, 25% in BEEF-vdW and 30% in r²SCAN+rVV10. Those on a lattice site were off by 0.70 eV (50%) and 0.75 eV (79%), against measurements that we had marked beforehand as weak."], "members": [{"member": "B", "note": "At 0.0 Å the guest lies 0.9 Å off the site, beside or over the vacancy, rather than in it.", "BEEF-vdW": 0.8}, {"member": "C", "note": "At 0.0 Å the guest lies 1.9 Å off the site, beside or over the vacancy, rather than in it.", "rev-vdW-DF2": 4.17, "RPBE": 4.63, "BEEF-vdW": 4.37, "r²SCAN+rVV10": 4.56}, {"member": "N", "note": "At 0.0 Å the guest lies 1.6 Å off the site, beside or over the vacancy, rather than in it. At 4.1 Å the guest lies 1.2 Å off the site, beside or over the vacancy, rather than in it.", "rev-vdW-DF2": 2.99, "RPBE": 3.45, "BEEF-vdW": 3.28, "r²SCAN+rVV10": 3.24}, {"member": "O", "note": "At 0.0 Å the guest lies 1.7 Å off the site, beside or over the vacancy, rather than in it. At 4.1 Å the guest lies 1.2 Å off the site, beside or over the vacancy, rather than in it. The state at 1.9 Å isn't the lowest that was found. A structure with one of the film's atoms moved by over 1.5 Å lies 0.36 eV lower, in rev-vdW-DF2 on the structures' mesh, and such structures weren't sought for themselves.", "rev-vdW-DF2": 2.59, "RPBE": 3.04, "BEEF-vdW": 2.86, "r²SCAN+rVV10": 2.66}, {"member": "Mg", "rev-vdW-DF2": 1.58, "RPBE": 1.62, "BEEF-vdW": 1.65, "r²SCAN+rVV10": 1.65}, {"member": "Al"}, {"member": "P", "RPBE": -0.02}, {"member": "S", "r²SCAN+rVV10": 0.4}, {"member": "Cl", "note": "At 0.0 Å the guest lies 1.7 Å off the site, beside or over the vacancy, rather than in it.", "rev-vdW-DF2": 2.63, "RPBE": 3.44, "BEEF-vdW": 3.1, "r²SCAN+rVV10": 2.89}, {"member": "Sc", "rev-vdW-DF2": 1.21, "RPBE": 1.36, "BEEF-vdW": 1.3, "r²SCAN+rVV10": 1.31}, {"member": "Ti", "BEEF-vdW": 1.0}, {"member": "Ni", "note": "At 0.0 Å the guest lies 1.2 Å off the site, beside or over the vacancy, rather than in it.", "rev-vdW-DF2": 1.28, "RPBE": 1.24, "BEEF-vdW": 1.3, "r²SCAN+rVV10": 1.45}, {"member": "Cu", "note": "The state at 0.0 Å isn't the lowest that was found. A structure with the guest over 2.4 Å from the site lies 0.37 eV lower, in rev-vdW-DF2 on the structures' mesh, and such structures weren't sought for themselves.", "rev-vdW-DF2": 1.5, "RPBE": 1.48, "BEEF-vdW": 1.55, "r²SCAN+rVV10": 1.6}, {"member": "Zn", "rev-vdW-DF2": 1.13, "RPBE": 1.16, "BEEF-vdW": 1.2, "r²SCAN+rVV10": 1.15}, {"member": "Ga"}, {"member": "Ge"}, {"member": "As", "RPBE": -0.01, "r²SCAN+rVV10": -0.4}, {"member": "Br", "note": "At 0.0 Å the guest lies 1.8 Å off the site, beside or over the vacancy, rather than in it.", "rev-vdW-DF2": 2.67, "RPBE": 3.49, "BEEF-vdW": 3.18, "r²SCAN+rVV10": 3.0}, {"member": "Nb", "rev-vdW-DF2": 1.85, "RPBE": 1.82, "BEEF-vdW": 1.86, "r²SCAN+rVV10": 1.87}, {"member": "Mo", "note": "At 0.0 Å the guest lies 0.9 Å off the site, beside or over the vacancy, rather than in it.", "rev-vdW-DF2": 2.21, "RPBE": 2.15, "BEEF-vdW": 2.19, "r²SCAN+rVV10": 2.31}, {"member": "Ru", "note": "At 0.0 Å the guest lies 1.2 Å off the site, beside or over the vacancy, rather than in it.", "rev-vdW-DF2": 1.87, "RPBE": 1.78, "BEEF-vdW": 1.83, "r²SCAN+rVV10": 1.96}, {"member": "Rh", "note": "At 0.0 Å the guest lies 1.4 Å off the site, beside or over the vacancy, rather than in it. The state at 0.0 Å isn't the lowest that was found. A structure with the guest over 2.4 Å from the site lies 0.17 eV lower, in rev-vdW-DF2 on the structures' mesh, and such structures weren't sought for themselves.", "rev-vdW-DF2": 1.37, "RPBE": 1.31, "BEEF-vdW": 1.39, "r²SCAN+rVV10": 1.49}, {"member": "Pd", "note": "The state at 0.0 Å isn't the lowest that was found. A structure with the guest over 2.4 Å from the site lies 0.15 eV lower, in rev-vdW-DF2 on the structures' mesh, and such structures weren't sought for themselves.", "rev-vdW-DF2": 1.39, "RPBE": 1.4, "BEEF-vdW": 1.54, "r²SCAN+rVV10": 1.56}, {"member": "Ag", "rev-vdW-DF2": 2.38, "RPBE": 2.49, "BEEF-vdW": 2.64, "r²SCAN+rVV10": 2.61}, {"member": "In", "note": "The state at 1.9 Å wasn't fully relaxed, and has a force of 0.03 eV/Å.", "RPBE": 0.3, "BEEF-vdW": 0.06, "r²SCAN+rVV10": -0.2}, {"member": "Sn", "rev-vdW-DF2": 1.45, "RPBE": 1.62, "BEEF-vdW": 1.65, "r²SCAN+rVV10": 1.5}, {"member": "Sb", "r²SCAN+rVV10": 0.0}, {"member": "I", "note": "At 0.0 Å the guest lies 1.8 Å off the site, beside or over the vacancy, rather than in it. The state at 1.9 Å isn't the lowest that was found. A structure with one of the film's atoms moved by over 1.5 Å lies 1.34 eV lower, in rev-vdW-DF2 on the structures' mesh, and such structures weren't sought for themselves.", "rev-vdW-DF2": 2.9, "RPBE": 3.7, "BEEF-vdW": 3.37, "r²SCAN+rVV10": 3.28}, {"member": "Hf", "rev-vdW-DF2": 1.45, "RPBE": 1.51, "BEEF-vdW": 1.51, "r²SCAN+rVV10": 1.48}, {"member": "Ta", "rev-vdW-DF2": 1.81, "RPBE": 1.77, "BEEF-vdW": 1.81, "r²SCAN+rVV10": 1.83}, {"member": "W", "note": "At 0.0 Å the guest lies 0.8 Å off the site, beside or over the vacancy, rather than in it.", "rev-vdW-DF2": 2.41, "RPBE": 2.36, "BEEF-vdW": 2.41, "r²SCAN+rVV10": 2.53}, {"member": "Ir", "note": "At 0.0 Å the guest lies 1.4 Å off the site, beside or over the vacancy, rather than in it.", "rev-vdW-DF2": 1.45, "RPBE": 1.37, "BEEF-vdW": 1.46, "r²SCAN+rVV10": 1.54}, {"member": "Pt", "rev-vdW-DF2": 1.1, "RPBE": 1.07, "BEEF-vdW": 1.21, "r²SCAN+rVV10": 1.21}]}, {"quantity": "the energy at the outer site over that at the inner, in eV", "methods_and_checks": ["Plane-wave PAW DFT in VASP 6.6.1, with its usual datasets at 450 eV. rev-vdW-DF2 made the structures, from the proposals of the learned potential PET-MAD. RPBE, BEEF-vdW and r²SCAN+rVV10 are single points on those, with all lengths scaled to each one's own lattice. The face is an ideal one, in a small cell with no other defect, and energies are electronic unless they say otherwise. The outer site is that element's outermost, and the inner one the deepest that was calculated on the same sublattice, each with its depth under the face's outermost atoms. B, C, N, O, P, S, the halogens, Ga, As, In and Sb are counted from their hydrides less H2, H from H2, Mn from its free atom, and the rest from their solids. Our check against measurements, mostly quoted ones, had only lone atoms in pure metals, with no halogen and only two on a lattice site. It added the interstitials' zero-point energies. For the deepest H's energy against the enthalpy of solution in the bulk, in 14 cases (H), rev-vdW-DF2 was off by a mean 0.11 eV (24% of their mean size), and by 21% in the changes between them, which met our mark. The first figure is 42% in RPBE, 52% in BEEF-vdW and 23% in r²SCAN+rVV10. For the face's state against the deepest, beside the enthalpy of segregation, in 15 cases (C, S, Si and H), rev-vdW-DF2 was off by a mean 0.29 eV (23% of their mean size), and by 56% in the changes between them, which missed our mark. The first figure is 25% in RPBE, 25% in BEEF-vdW and 30% in r²SCAN+rVV10. Those on a lattice site were off by 0.70 eV (50%) and 0.75 eV (79%), against measurements that we had marked beforehand as weak."], "members": [{"member": "B", "note": "At 0.0 Å the guest lies 0.9 Å off the site, beside or over the vacancy, rather than in it.", "rev-vdW-DF2": -0.41, "RPBE": -0.54, "BEEF-vdW": -0.55}, {"member": "C", "note": "At 0.0 Å the guest lies 1.9 Å off the site, beside or over the vacancy, rather than in it.", "rev-vdW-DF2": -1.14, "RPBE": -1.34, "BEEF-vdW": -1.34, "r²SCAN+rVV10": -1.36}, {"member": "N", "note": "At 0.0 Å the guest lies 1.6 Å off the site, beside or over the vacancy, rather than in it. At 4.1 Å the guest lies 1.2 Å off the site, beside or over the vacancy, rather than in it.", "rev-vdW-DF2": -1.88, "RPBE": -2.13, "BEEF-vdW": -2.22, "r²SCAN+rVV10": -2.05}, {"member": "O", "note": "At 0.0 Å the guest lies 1.7 Å off the site, beside or over the vacancy, rather than in it. At 4.1 Å the guest lies 1.2 Å off the site, beside or over the vacancy, rather than in it. The state at 1.9 Å isn't the lowest that was found. A structure with one of the film's atoms moved by over 1.5 Å lies 0.36 eV lower, in rev-vdW-DF2 on the structures' mesh, and such structures weren't sought for themselves.", "rev-vdW-DF2": -3.02, "RPBE": -3.21, "BEEF-vdW": -3.26, "r²SCAN+rVV10": -3.09}, {"member": "Mg", "rev-vdW-DF2": -0.66, "RPBE": -0.54, "BEEF-vdW": -0.64, "r²SCAN+rVV10": -0.51}, {"member": "Al", "rev-vdW-DF2": 0.21, "RPBE": 0.29, "BEEF-vdW": 0.28}, {"member": "P", "rev-vdW-DF2": -0.65, "RPBE": -0.75, "BEEF-vdW": -0.76, "r²SCAN+rVV10": -0.76}, {"member": "S", "rev-vdW-DF2": -1.59, "RPBE": -1.77, "BEEF-vdW": -1.79, "r²SCAN+rVV10": -1.76}, {"member": "Cl", "note": "At 0.0 Å the guest lies 1.7 Å off the site, beside or over the vacancy, rather than in it.", "rev-vdW-DF2": -3.63, "RPBE": -4.02, "BEEF-vdW": -4.01, "r²SCAN+rVV10": -3.96}, {"member": "Sc", "rev-vdW-DF2": -0.76, "RPBE": -0.8, "BEEF-vdW": -0.82, "r²SCAN+rVV10": -0.75}, {"member": "Ti", "rev-vdW-DF2": 0.22, "RPBE": 0.2, "BEEF-vdW": 0.16}, {"member": "Ni", "note": "At 0.0 Å the guest lies 1.2 Å off the site, beside or over the vacancy, rather than in it.", "rev-vdW-DF2": -0.06, "RPBE": -0.14, "r²SCAN+rVV10": -0.24}, {"member": "Cu", "note": "The state at 0.0 Å isn't the lowest that was found. A structure with the guest over 2.4 Å from the site lies 0.37 eV lower, in rev-vdW-DF2 on the structures' mesh, and such structures weren't sought for themselves.", "rev-vdW-DF2": 0.15, "RPBE": 0.07, "BEEF-vdW": -0.03, "r²SCAN+rVV10": 0.3}, {"member": "Zn", "rev-vdW-DF2": -0.09, "BEEF-vdW": -0.23}, {"member": "Ga", "rev-vdW-DF2": -0.21, "BEEF-vdW": -0.32, "r²SCAN+rVV10": -0.08}, {"member": "Ge", "RPBE": -0.61, "BEEF-vdW": -0.68, "r²SCAN+rVV10": -0.54}, {"member": "As", "rev-vdW-DF2": -1.08, "RPBE": -1.18, "BEEF-vdW": -1.21, "r²SCAN+rVV10": -1.18}, {"member": "Br", "note": "At 0.0 Å the guest lies 1.8 Å off the site, beside or over the vacancy, rather than in it.", "rev-vdW-DF2": -3.83, "RPBE": -4.2, "BEEF-vdW": -4.24, "r²SCAN+rVV10": -4.22}, {"member": "Nb", "rev-vdW-DF2": -0.01, "RPBE": -0.08, "BEEF-vdW": -0.1, "r²SCAN+rVV10": 0.02}, {"member": "Mo", "note": "At 0.0 Å the guest lies 0.9 Å off the site, beside or over the vacancy, rather than in it.", "rev-vdW-DF2": 0.21, "BEEF-vdW": 0.1, "r²SCAN+rVV10": 0.26}, {"member": "Ru", "note": "At 0.0 Å the guest lies 1.2 Å off the site, beside or over the vacancy, rather than in it.", "rev-vdW-DF2": 0.04, "RPBE": -0.1, "BEEF-vdW": -0.15, "r²SCAN+rVV10": 0.04}, {"member": "Rh", "note": "At 0.0 Å the guest lies 1.4 Å off the site, beside or over the vacancy, rather than in it. The state at 0.0 Å isn't the lowest that was found. A structure with the guest over 2.4 Å from the site lies 0.17 eV lower, in rev-vdW-DF2 on the structures' mesh, and such structures weren't sought for themselves.", "rev-vdW-DF2": -0.24, "BEEF-vdW": -0.48, "r²SCAN+rVV10": -0.33}, {"member": "Pd", "note": "The state at 0.0 Å isn't the lowest that was found. A structure with the guest over 2.4 Å from the site lies 0.15 eV lower, in rev-vdW-DF2 on the structures' mesh, and such structures weren't sought for themselves.", "rev-vdW-DF2": -0.4, "RPBE": -0.6, "r²SCAN+rVV10": -0.41}, {"member": "Ag", "RPBE": -1.21, "BEEF-vdW": -1.37, "r²SCAN+rVV10": -0.94}, {"member": "In", "note": "The state at 1.9 Å wasn't fully relaxed, and has a force of 0.03 eV/Å.", "rev-vdW-DF2": -1.35, "RPBE": -1.44, "BEEF-vdW": -1.54, "r²SCAN+rVV10": -1.26}, {"member": "Sn", "rev-vdW-DF2": -1.59, "RPBE": -1.64, "BEEF-vdW": -1.73, "r²SCAN+rVV10": -1.58}, {"member": "Sb", "rev-vdW-DF2": -1.96, "RPBE": -2.01, "BEEF-vdW": -2.06, "r²SCAN+rVV10": -2.06}, {"member": "I", "note": "At 0.0 Å the guest lies 1.8 Å off the site, beside or over the vacancy, rather than in it. The state at 1.9 Å isn't the lowest that was found. A structure with one of the film's atoms moved by over 1.5 Å lies 1.34 eV lower, in rev-vdW-DF2 on the structures' mesh, and such structures weren't sought for themselves.", "rev-vdW-DF2": -4.17, "RPBE": -4.46, "BEEF-vdW": -4.51, "r²SCAN+rVV10": -4.59}, {"member": "Hf", "rev-vdW-DF2": -0.28, "RPBE": -0.33, "BEEF-vdW": -0.33, "r²SCAN+rVV10": -0.17}, {"member": "Ta", "BEEF-vdW": 0.36, "r²SCAN+rVV10": 0.5}, {"member": "W", "note": "At 0.0 Å the guest lies 0.8 Å off the site, beside or over the vacancy, rather than in it.", "rev-vdW-DF2": 0.65, "RPBE": 0.61, "BEEF-vdW": 0.6, "r²SCAN+rVV10": 0.78}, {"member": "Ir", "note": "At 0.0 Å the guest lies 1.4 Å off the site, beside or over the vacancy, rather than in it.", "rev-vdW-DF2": 0.04, "RPBE": -0.16, "BEEF-vdW": -0.2, "r²SCAN+rVV10": -0.06}, {"member": "Pt", "rev-vdW-DF2": -0.29, "RPBE": -0.47, "BEEF-vdW": -0.62, "r²SCAN+rVV10": -0.29}]}]}